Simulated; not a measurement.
{"formula": "Hf2MnCo2", "space_group": "Immm", "property": "magnetocrystalline anisotropy and orbital moments", "method": {"name": "r²SCAN with spin–orbit coupling, in the projected form, by second variation, summed by tetrahedra", "program": "dft", "known_error": "On 20 ferromagnetic metals in our tests, given their measured structures and orders, it had the measured easy direction for 16 and the anisotropy constant within a factor of two for 10, but another order can reverse its sign. r²SCAN has no unique form for spins that can tilt. On 60 random magnets with small cells, in the DFT code but with smearing, older PAW data and coarser k-meshes, the spin–orbit part in its multicollinear form, which we trust less, differed from the projected form's by a median of 21%, and had the other sign for 6. In the projected form, second variation came within 10% of self-consistent runs for 56 of the 58 of those that had both."}, "notes": ["In the calculated order, spins are opposed in all of the Co–Co pairs at 2.36 Å and in none of the Co–Mn pairs at 2.43 Å. The real crystal's pattern can be another.", "With so heavy an element, second variation can be a third off a self-consistent result.", "The anisotropy is for 0 K, and includes the dipolar energy. We haven't tested the orbital moments against measurements.", "The remaining notes are on the crystal's structure and ground state.", "r²SCAN puts the magnetic metals Cr, Fe and Co too low in energy beside many of their compounds, so one that has been made can seem unstable, most of all where that element is among its competing phases.", "r²SCAN can give a metal moments that are too large, or that the real one lacks, and can choose the wrong order."], "caution": "The crystal's structure or ground state is in some doubt; see the notes after the results.", "values": {"anisotropy_constant_MJ_per_m3": 4.06, "anisotropy_energy_meV_per_magnetic_atom": 0.65, "easy_axis": "[0 −0.40 1]", "hard_axis": "a", "direction_is_clear_of_the_k_point_error": true, "orbital_moments_μB": {"spins along [0 −0.40 1]": {"Hf": -0.018, "Mn": 0.008, "Co": 0.049}, "spins along [0 1 0.19]": {"Hf": -0.004, "Mn": 0.006, "Co": 0.055}}}, "structure": {"cell": {"a": 3.961, "b": 5.181, "c": 7.54}, "sites": [["Hf", "4i", 0, 0, 0.295], ["Mn", "2b", 0, 0.5, 0.5], ["Co", "4g", 0, 0.272, 0]], "relaxed_in": "r²SCAN", "starting_structure": "a calculated one from the Alexandria database"}, "ground_state": {"method": "r²SCAN", "program": "dft", "energy_above_hull_meV_per_atom": 107, "magnetic_order": "antiferromagnetic"}, "notes_on_the_results": {"notes": ["Spin–orbit coupling is added to the collinear state by second variation. In r²SCAN the spin moments within atomic spheres are Hf ±0.14, Mn ±3.31, Co ±0.90 μB. The magnetic atoms are taken to be those of Mn and Co.", "The easiest direction is [0 −0.40 1]. Spins along [0 1 0.19] cost 0.65 meV per magnetic atom more, and along a, the hardest, 0.91. The barrier between the first two is K = 4.06 MJ/m³, to within about 0.08 from the k-points and how they are summed. The order has less symmetry than the crystal, and this is for the domain whose spins are reversed by the shortest step along [1 1 −1] and kept by that along [111].", "In meV per magnetic atom, the energy along [0 1 0.19] less that along [0 −0.40 1] is made of +0.64 from spin–orbit coupling in second variation with smearing, +0.03 from removing the smearing and −0.01 from the dipolar fields between the atoms (without a sample's shape). Half the change in each element's spin–orbit energy is Hf +0.45, Mn +0.07, Co +0.08. That splits what two elements cause together equally between them, and would add up to the first part if second order were exact.", "Orbital moments are means over a site's atoms, projected on orthogonalised (Löwdin) atomic orbitals, in second variation, and positive where parallel to the atom's spin.", "The dipolar part is summed over the spin density of the run without spin–orbit coupling. It leaves out each atom's field on itself, taking an atom to be all the points that lie nearest to it.", "In its projected form, r²SCAN sees the spin density only along the direction that is being tested, so a tilt of the spins away from that direction has no exchange field.", "The finest k-mesh has 1,920 points. The directions' energies are summed on it by tetrahedra, which have no smearing but converge more slowly with the k-mesh. The density, the spin and orbital moments and the elements' shares have a Gaussian smearing of 0.1 eV. The PAW data and the cutoff, of 561 eV, are the defaults of the DFT code.", "The remaining notes are on the crystal's structure and ground state.", "In its magnetic order, a distortion strains the crystal by up to 0.9% and shifts atoms by up to 0.02 Å, which is averaged out in the structure that is given."]}, "run_times": {"this_property": ["r²SCAN single point (10 atoms, 240 k-points, spin-polarised): 18 s on 8 vCPUs (Intel Xeon).", "NumPy and SciPy, dipolar sum over the spin density: 2 s on 8 vCPUs (Intel Xeon).", "r²SCAN single point with force-theorem magnetic anisotropy, continued from the converged state (10 atoms, 240 k-points, 1,920-point k-mesh for the non-self-consistent bands, spin-polarised): 5.0 min on 8 vCPUs (Intel Xeon).", "Together these used 43 vCPU-minutes."]}}